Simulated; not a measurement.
{"formula": "MgNi10P3", "space_group": "Fm-3m", "property": "orbital make-up of the electronic states", "method": {"name": "r²SCAN, with Löwdin's projections of the states", "program": "our DFT code", "known_error": "In our tests on 61 crystals, our DFT code and VASP agreed within 0.05 eV on a centre and 1 point on a share nine times in ten, but another choice of orbitals often changes a share by 10 to 60% of itself, and typically moves a centre by 0.1 eV, or by 0.3 for an early metal's d and 0.7 for a metal's p."}, "notes": ["Our DFT code projects the states on free atoms' orbitals, made orthogonal by Löwdin's method, and our own script averages over energy, so counts and shares are approximate.", "A shell's centre is the mean energy of the middle 80% of its filled states, over all its element's atoms, and its marks are the means around their 10% and 90% points. Its count includes its share of the bonds, so a formally empty shell has one too.", "Energies are from the Fermi level, and states are counted down to −12 eV, or −17 for P 3p. A shell may have gaps between its marks, so its centre is a mean and needn't be a level. Weight in a distant band can pull a mark far out, and the centre too.", "Densities of states are of both spins, and are converged to about 5%, except beside narrow peaks and in dips. Those at the Fermi level are averaged over about 0.1 eV, so beside a steep edge they take in its tail.", "The rest of the states lies in shells that aren't named, such as most elements' outer s, or in no orbital, as between the atoms. Most metals' empty p shells aren't projected on, so their neighbours' counts and shares take in part of that weight."], "structure": {"cell": {"a": 10.959}, "sites": [["Mg", "8c", 0.25, 0.25, 0.25], ["Ni", "32f", 0.3843, 0.3843, 0.3843], ["Ni", "48h", 0, 0.1747, 0.1747], ["P", "24e", 0.2625, 0, 0]], "relaxed_in": "r²SCAN", "starting_structure": "a calculated one from the Alexandria database"}, "values": {"filled_shells": {"Ni 3d": {"electrons_per_atom": 8.9, "centre_eV": -2.07, "lower_mark_eV": -4.0, "upper_mark_eV": -0.6}, "P 3p": {"electrons_per_atom": 3.8, "centre_eV": -5.88, "lower_mark_eV": -7.6, "upper_mark_eV": -2.7}}, "states_at_the_fermi_level_per_eV_per_atom": 0.52, "mean_states_per_eV_per_atom_in_ranges_from_the_fermi_level": {"−1.5 to 0 eV": 1.52, "−0.3 to 0 eV": 0.56, "0 to 0.3 eV": 0.26, "0 to 1.5 eV": 0.38}, "shares_at_the_fermi_level_percent": {"Ni 3d": 77, "P 3p": 9, "the rest": 14}, "states_at_the_fermi_level_per_eV_per_atom_of_its_element": {"Ni 3d": 0.56, "P 3p": 0.23}}, "ground_state": {"method": "r²SCAN", "program": "our DFT code", "energy_above_hull_meV_per_atom": 39, "magnetic_order": "none"}, "notes_on_the_results": {"notes": ["Within 1.5 eV of the Fermi level the density of states, per eV and atom and averaged over about 0.1 eV, is highest (2.92) at the lower end of that range. Within 1.5 eV of the Fermi level it is lowest (0.18) at +0.25 eV."]}, "run_times": {"this_property": ["Our DFT code, r²SCAN single point with density of states (28 atoms, 6×6×6 k-mesh, 11×11×11 k-mesh for the density of states): 29 s on 16 vCPUs (AMD EPYC)."]}}